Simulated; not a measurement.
{"formula": "Cs3Nb2AsSe11", "space_group": "Cc", "property": "relaxed structure and formation energy", "method": {"name": "r²SCAN+rVV10", "program": "dft", "known_error": "On compounds with a large volume per atom in our tests, it missed measured formation enthalpies by 0.06 eV per atom and volumes by 1.7% on average. Its competing phases and elements may have used any of our builds. Put on one zero, their energies agreed within 0.13 meV per atom in nine of ten, but about one magnetic run in fifty ended in another state."}, "notes": ["A learned potential took the relaxation's first steps, and DFT finished it. No distortion of lower symmetry was looked for, except any that an order of spins or orbitals brings, so the crystal may be unstable against one.", "The hull is built from a list of measured and predicted phases of these elements, in the same method. Most of those were relaxed by a learned potential and then loosely by DFT, which in a few left the potential's cell as it was.", "In our tests the cohesive energies of 22 transition metals missed by 0.4 eV per atom on average, and a compound carries its elements' errors in proportion.", "A label such as Cs1 counts that element's sites, in the structure's order.", "The formation energy is relative to bcc Cs, bcc Nb, grey As and trigonal Se.", "Our list of phases has no other structure of this formula, so none was compared.", "The gap in r²SCAN+rVV10 is typically 20 to 30% too narrow, by our tests."], "values": {"formation_energy_eV_per_atom": -0.901, "energy_above_hull_meV_per_atom": 0, "cohesive_energy_eV_per_atom": 3.76, "band_gap_eV": 1.41, "gap_is_direct": false, "least_direct_gap_eV": 1.52, "density_g_per_cm3": 4.78, "volume_Å3_per_atom": 31.22, "magnetic_order": "none", "dimensions_of_bonding": 3, "is_polar": true, "nearest_neighbours_Å": {"Nb–Se": 2.35, "Se–Se": 2.35, "As–Se": 2.39, "Cs–Se": 3.45}, "neighbours": {"Cs1": "11 Se at 3.54 to 4.27 Å and 1 Nb at 4.28 Å [1 more Se at 4.51 Å]", "Cs2": "10 Se at 3.55 to 4.09 Å and 1 As at 4.12 Å [1 more Se at 4.27 Å]", "Cs3": "10 Se at 3.45 to 4.27 Å and 1 As at 3.63 Å [2 more Se at 4.65 to 4.66 Å]", "Nb1": "7 Se at 2.35 to 2.89 Å [distorted NbSe₇ pentagonal bipyramid]", "Nb2": "7 Se at 2.35 to 2.94 Å [distorted NbSe₇ pentagonal bipyramid]", "As": "3 Se (2 at 2.39 and 1 at 2.44 Å) and 2 Cs at 3.63 and 4.12 Å", "Se1 and Se4": "1 Nb at 2.35 Å and 4 Cs at 3.45 to 3.79 Å", "Se2": "1 Se at 2.39 Å, 1 Nb at 2.59 Å (Se–Se–Nb 64°) and 3 Cs (1 at 3.64, 1 at 3.72 and 1 at 4.09 Å)", "Se3": "1 As at 2.39 Å, 1 Nb at 2.64 Å (As–Se–Nb 104°) and 2 Cs at 3.55 and 3.74 Å", "Se5": "1 Se at 2.39 Å, 2 Nb at 2.63 and 2.94 Å and 4 Cs at 3.65 to 4.27 Å", "Se6 and Se8": "1 Se at 2.35 to 2.37 Å, 1 Nb at 2.59 to 2.61 Å (Se–Se–Nb 63 to 64°) and 2 Cs at 3.49 to 3.70 Å", "Se7 and Se9": "1 Se at 2.35 to 2.37 Å, 2 Nb at 2.60 to 2.89 Å and 2 Cs at 3.71 to 3.98 Å", "Se10 and Se11": "1 As at 2.39 to 2.44 Å, 1 Nb at 2.65 to 2.71 Å (As–Se–Nb 89 to 92°) and 3 Cs at 3.85 to 4.27 Å"}, "shortest_distances_of_other_pairs_Å": {"Nb–Nb": 3.71}, "lowest_mixture_of_other_formulas": [{"formula": "Cs3Nb2Se11", "space_group": "P2_1/c", "share_of_atoms": 0.659, "formation_energy_eV_per_atom": -0.926, "structure_is_from": "the Materials Project"}, {"formula": "CsAs2Se3", "space_group": "Pnma", "share_of_atoms": 0.176, "formation_energy_eV_per_atom": -0.564, "structure_is_from": "the Materials Project"}, {"formula": "CsNbSe3", "space_group": "Cmc2_1", "share_of_atoms": 0.118, "formation_energy_eV_per_atom": -1.172, "structure_is_from": "Alexandria"}, {"formula": "NbSe3", "space_group": "P2_1/m", "share_of_atoms": 0.047, "formation_energy_eV_per_atom": -0.801, "structure_is_from": "the Materials Project"}], "energy_above_that_mixture_meV_per_atom": -16}, "measured": ["Measured at an unlisted temperature: a = 15.254 Å, b = 13.748 Å, c = 10.187 Å and β = 98.37° (Do and Kanatzidis, Journal of Alloys and Compounds 381, 41, 2004; COD 1536475). The relaxed volume is 0.5% larger. In the measured cell, the relaxed fractional coordinates put every atom within 0.05 Å of its measured place.", "Measured: volume 31.08 Å³/atom (diffraction)."], "structure": {"cell": {"a": 15.275, "b": 13.748, "c": 10.223, "beta": 98.51}, "sites": [["Cs", "4a", 0, 0.0682, 0], ["Cs", "4a", 0.1064, 0.4217, 0.7595], ["Cs", "4a", 0.2501, 0.0761, 0.6695], ["Nb", "4a", 0.1967, 0.2325, 0.2742], ["Nb", "4a", 0.3784, 0.2998, 0.0877], ["As", "4a", 0.4628, 0.1658, 0.8279], ["Se", "4a", 0.0268, 0.1659, 0.6712], ["Se", "4a", 0.0874, 0.31, 0.0856], ["Se", "4a", 0.1132, 0.3379, 0.4324], ["Se", "4a", 0.1305, 0.0868, 0.3299], ["Se", "4a", 0.2024, 0.2122, 0.0195], ["Se", "4a", 0.2929, 0.4608, 0.029], ["Se", "4a", 0.3005, 0.4055, 0.2478], ["Se", "4a", 0.3229, 0.2586, 0.4736], ["Se", "4a", 0.3638, 0.1716, 0.2918], ["Se", "4a", 0.3907, 0.1115, 0.013], ["Se", "4a", 0.3954, 0.3221, 0.8352]], "relaxed_in": "r²SCAN+rVV10", "before_relaxation": {"source": "a measured one from the Crystallography Open Database", "space_group": "Cc", "cell": {"a": 15.254, "b": 13.748, "c": 10.187, "beta": 98.37}, "sites": [["Cs", "4a", 0, 0.0683, 0], ["Cs", "4a", 0.1088, 0.4239, 0.7581], ["Cs", "4a", 0.2521, 0.0761, 0.6726], ["Nb", "4a", 0.1986, 0.2302, 0.2736], ["Nb", "4a", 0.3805, 0.2973, 0.0875], ["As", "4a", 0.4662, 0.1649, 0.8272], ["Se", "4a", 0.0277, 0.1669, 0.6697], ["Se", "4a", 0.0895, 0.3078, 0.084], ["Se", "4a", 0.1156, 0.336, 0.4323], ["Se", "4a", 0.1316, 0.0873, 0.3293], ["Se", "4a", 0.2045, 0.2109, 0.0186], ["Se", "4a", 0.2949, 0.4583, 0.0279], ["Se", "4a", 0.3017, 0.4036, 0.2461], ["Se", "4a", 0.3247, 0.2558, 0.4738], ["Se", "4a", 0.3655, 0.17, 0.2918], ["Se", "4a", 0.3957, 0.1104, 0.0126], ["Se", "4a", 0.3973, 0.3198, 0.8341]]}}, "notes_on_the_results": {"notes": ["Through its 7 Se, Nb1 shares a face with 1 Nb, and a corner with 1 As. Through its 7 Se, Nb2 shares a face with 1 Nb, and an edge with 1 As. Through its 3 Se, As shares an edge with 1 Nb, and a corner with 1 Nb. That count leaves out Cs.", "The relaxed crystal is itself among the listed phases, one from the Materials Project, and the Materials Project or the COD lists a sample in its space group.", "No moments survive from a start with parallel spins.", "The band gap is indirect, from Γ to a point near k = (0.89, 0, −0.56). The least direct gap lies at a point near k = (0.74, 0.11, −0.54). Here k is in the reciprocal axes of the conventional cell."]}, "run_times": {"relaxation_and_ground_state": ["The learned potential PET-MAD, first guess at the structure, which DFT may not use (34 atoms): 17 s on 4 vCPUs (AMD EPYC).", "r²SCAN+rVV10 single point, 2 runs (34 atoms): 50 s (12 k-points, spin-polarised) and 95 s (48 k-points) on 16 vCPUs.", "r²SCAN+rVV10 relaxation (34 atoms, 12 k-points, 8 steps): 42 s on 16 vCPUs (AMD EPYC).", "r²SCAN+rVV10 single point with band energies, 3 runs (34 atoms, 12 k-points): from 33 s (bands at 15 k-points) to 65 s (bands at 49 k-points) on 16 vCPUs, summing to 2.5 min.", "Together these used 91 vCPU-minutes."]}}